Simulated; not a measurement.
{"formula": "EuRu4Sb12", "space_group": "Im-3", "property": "the elastic constants, and the bulk, shear and Young's moduli, in a hybrid", "method": {"name": "small strains in a hybrid, starting from the crystal as relaxed in B3LYP", "program": "dft", "run_in": "B3LYP", "in_general": "The crystal is strained slightly along each independent direction, in the hybrid that relaxed it and its own magnetic order. Each cell's atoms are relaxed on a coarse k-mesh, and r²SCAN's change of stress on a fine one corrects for that, except in a magnetic or correlated insulator, or where a strain nearly closes r²SCAN's gap. The moduli are Hill's means at 0 K. The DFT code relaxes the crystal and each strained cell's atoms, and gives the stresses. Our own scripts combine them and fit the constants.", "caveats": ["Those differ slightly, which adds to the error of any difference between the runs, and can by itself fail a check."]}, "caution": "Some of these results are doubtful; see the notes after them.", "structure": {"cell": {"a": 9.458}, "sites": [["Eu", "2a", 0, 0, 0], ["Ru", "8c", 0.25, 0.25, 0.25], ["Sb", "24g", 0, 0.1578, 0.3433]], "relaxed_in": "B3LYP", "starting_structure": "a calculated one from the Materials Project"}, "values": {"bulk_modulus_in_GPa": null, "shear_modulus_in_GPa": null, "Young's_modulus_in_GPa": null}, "notes_on_the_results": {"notes": ["There are no reliable elastic constants in B3LYP. A strained cell lies 1.4 meV per atom higher than it would if its stress were linear in the strain, so the stresses give no reliable elastic constants. That can happen where a strain lets an open shell's orbitals or spins settle into another state, or where the crystal is near an instability.", "A linear fit to the stresses all the same gives, in GPa, C₁₁ = 175, C₁₂ = 46.4, C₄₄ = 40.8 (atoms relaxed under strains of about 2%). Hill's mean of those gives a bulk modulus of 89.4 GPa and a shear modulus of 49.0 GPa. These numbers may be far off, and don't count as results."]}, "run_times": {"this_calculation": ["r²SCAN relaxation in a fixed cell for the elastic constants, 3 runs (17 atoms, 7×7×7 k-mesh, spin-polarised, 5 steps): 3.4 to 13 min each on 16 vCPUs, summing to 23 min.", "B3LYP relaxation in a fixed cell for the elastic constants, 3 runs (17 atoms, 2×2×2 k-mesh, spin-polarised): from 2.2 min (3 steps) to 8.0 min (4 steps) on 16 vCPUs (AMD EPYC), summing to 17 min.", "r²SCAN single point for the elastic constants, 5 runs (17 atoms, spin-polarised): from 12 s (2×2×2 k-mesh) to 19 s (3×3×3 k-mesh) on 4 vCPUs, summing to 82 s.", "r²SCAN single point for the elastic constants, 3 runs (17 atoms, 7×7×7 k-mesh, spin-polarised): 41 s to 2.8 min each on 16 vCPUs (AMD EPYC), summing to 5.7 min.", "B3LYP single point for the elastic constants, 2 runs (17 atoms, 3×3×3 k-mesh, spin-polarised): 4.2 to 4.5 min each on 32 vCPUs (AMD EPYC).", "Together these used 17 vCPU-hours."]}}